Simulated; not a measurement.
{"material": "amorphous Ge₂₇As₂₃Se₃₁S₁₉", "nominal_atomic_percent": {"As": 23.0, "Ge": 27.0, "S": 19.0, "Se": 31.0}, "how_its_cells_were_made": "A learned potential (a NEP) cooled 6 melts of about 100 atoms (starting temperature 1200 K) at 0.7 K/ps, under 0.3 GPa, and another, PET-MAD, annealed them. VASP, in r²SCAN+rVV10 without spin, then relaxed each glass's atoms and volume at 0 K. The melts were cooled under a load, which was chosen to bring six trial glasses near their measured densities. So fast a quench leaves more disorder than a real glass has, and the composition may really crystallise or unmix.", "cell": "Number 4 of 6. One cell's values scatter about the glass's.", "atoms_in_the_cell": {"As": 24, "Ge": 28, "S": 20, "Se": 32}, "structure": {"method": "A learned potential's quench, last relaxed in r²SCAN+rVV10 by our DFT code.", "cubic_cell_side_angstrom": 14.157, "positions_angstrom": {"As": [[1.53, 8.08, 7.54], [9.73, 12.05, 6.39], [13.45, 0.99, 13.39], [11.99, 1.02, 8.21], [2.07, 8.59, 0.09], [6.56, 4.02, 3.49], [5.2, 13.75, 5.99], [10.49, 10.43, 13.4], [1.35, 2.12, 0.11], [4.08, 8.5, 10.41], [6.73, 4.09, 12.55], [13.1, 5.94, 8.69], [5.44, 11.9, 4.33], [11.45, 3.14, 5.79], [0.13, 8.8, 10.65], [13.7, 7.79, 12.86], [10.44, 12.62, 0.46], [11.99, 13.01, 5.98], [0.21, 11.85, 1.92], [9.43, 0.29, 5.92], [7.41, 3.5, 5.72], [1.12, 6.73, 9.61], [10.85, 13.96, 3.95], [7.67, 7.06, 8.44]], "Ge": [[1.32, 2.27, 3.85], [11.32, 3.15, 9.25], [12.2, 8.13, 9.45], [12.93, 14.06, 10.17], [13.51, 4.52, 5.47], [9.78, 9.82, 8.65], [6.24, 7.35, 10.48], [7.13, 1.02, 5.21], [4.15, 4.47, 4.47], [7.04, 6.39, 3.54], [2.5, 11.0, 2.54], [3.92, 8.65, 7.92], [5.53, 0.15, 11.59], [10.26, 1.59, 12.27], [10.97, 6.12, 3.84], [0.02, 1.64, 7.21], [2.26, 5.37, 0.54], [4.52, 12.0, 9.26], [7.16, 12.85, 2.74], [8.22, 13.31, 13.63], [0.9, 12.4, 7.9], [5.46, 6.67, 7.26], [4.59, 3.13, 13.3], [10.5, 6.97, 0.48], [12.88, 9.9, 13.93], [3.3, 7.53, 3.95], [4.01, 3.29, 9.78], [6.96, 6.19, 13.87]], "S": [[12.09, 6.43, 1.93], [11.66, 9.25, 7.57], [7.31, 7.87, 12.41], [3.66, 13.35, 10.81], [0.82, 1.05, 2.06], [3.4, 2.23, 4.58], [6.63, 12.27, 0.66], [3.7, 9.88, 0.99], [2.99, 3.48, 11.83], [13.61, 12.0, 9.59], [10.48, 4.32, 7.51], [12.73, 4.49, 10.37], [0.43, 4.18, 0.06], [8.5, 1.39, 13.69], [2.85, 11.15, 7.96], [0.39, 4.27, 3.5], [10.38, 3.93, 4.0], [9.48, 2.67, 10.47], [13.98, 1.09, 5.04], [7.4, 12.96, 11.56]], "Se": [[6.05, 1.8, 10.05], [13.25, 9.71, 2.14], [5.3, 4.19, 6.83], [6.07, 4.91, 10.4], [3.77, 12.98, 2.99], [0.88, 3.85, 7.22], [5.55, 10.4, 10.71], [4.88, 0.82, 13.77], [7.2, 1.05, 2.83], [2.21, 6.4, 5.91], [9.54, 9.09, 0.99], [9.08, 7.47, 4.24], [9.58, 12.06, 2.75], [3.84, 3.78, 1.35], [7.76, 9.27, 7.54], [12.69, 6.74, 5.37], [5.91, 7.23, 1.58], [6.33, 12.74, 7.85], [0.29, 11.71, 13.65], [1.32, 7.08, 1.88], [0.44, 1.12, 11.29], [10.15, 8.55, 10.6], [2.34, 9.77, 4.54], [11.9, 2.85, 13.38], [9.74, 12.19, 8.78], [8.97, 5.22, 0.66], [11.08, 13.56, 11.65], [11.58, 6.59, 12.58], [3.23, 6.78, 13.05], [1.82, 0.43, 8.11], [14.02, 11.61, 5.83], [5.8, 7.78, 5.11]]}}, "density": {"method": "The volume that VASP's r²SCAN+rVV10 gave after the learned potential's quench.", "known_error": "It was about 4% under the measured density in 32 chalcogenide glasses and films.", "g_per_cm3": 4.1}, "thermal_conductivity": {"method": "Calculated by the harmonic theory of Allen and Feldman, in r²SCAN+rVV10 without spin, by our plane-wave PAW DFT code. That relaxed the cell's atoms again at its volume, to 0.003 eV/Å, and found its force constants by perturbation theory, at 300 eV and Γ. They were interpolated to 4×4×4 wavevectors, with the long-ranged forces of the Born charges. A mode's diffusivity sums its couplings to the others by the heat flux, and we gave that sum's delta function a Gaussian's standard deviation of 0.47 meV, which is four spacings of the lower half of the modes. The modes have Bose–Einstein statistics, and the structure is frozen at every temperature. Anharmonicity, the long free paths of sound waves, any electrons' heat and a film's interfaces are left out.", "known_error": "It usually reads low, and it failed its check on changes. For about 35 chalcogenide glasses and films at room temperature, it gave a median of about 0.75 of the measured value, and 0.6 to 1.15 for eight in ten. Most bulk selenides read about 0.7, as did Ge₂Sb₂Te₅, the best-measured film, while one laboratory's films and two Te-rich glasses mostly read high. It followed the changes among bulk Ge–Ga–Se glasses, but among like tellurides it did worse than assuming none. Other temperatures are unchecked, and many such glasses soften or crystallise below 600 K.", "at_300_k_w_per_m_k": 0.189, "along_x_y_and_z_at_300_k_w_per_m_k": [0.185, 0.173, 0.209], "by_temperature_w_per_m_k": {"100 K": 0.166, "150 K": 0.179, "200 K": 0.184, "250 K": 0.187, "300 K": 0.189, "400 K": 0.191, "500 K": 0.192, "600 K": 0.192}}, "dielectric_response": {"method": "Perturbation theory in r²SCAN+rVV10 by our DFT code, on one shifted k-point, with the ions' part from the harmonic modes at Γ. One soft mode can dominate that part in a cell.", "known_error": "These weren't checked against measurements, and defect levels in a quenched cell's gap can inflate them. In 99 chalcogenide cells the electronic constant was a median 6% above that of a method in VASP, and the static one 9%. In this cell, the program warned that the k-points may be too few for this response.", "electronic_dielectric_constant": 9.29, "static_dielectric_constant": 13.0, "mean_born_charges_e": {"As": 0.44, "Ge": 2.41, "S": -1.71, "Se": -1.37}}, "run_times": ["r²SCAN+rVV10 relaxation, perturbation theory with a field and Allen–Feldman sums in our DFT code (104 atoms): 1,015 s on 16 vCPUs (AMD EPYC)."]}